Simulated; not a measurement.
{"formula": "BaHf(BO3)2", "space_group": "R-3c", "property": "second-order optical susceptibility", "method": {"name": "the symmetry of the structure as r²SCAN relaxed it, within 0.03 Å", "program": "dft", "known_error": "It is exact for that structure, but the relaxation can lose a weak distortion, and can't find one that the starting structure's symmetry forbids."}, "notes": ["The values leave out spin–orbit coupling.", "The remaining notes are on the crystal's structure and ground state.", "The gap in r²SCAN is typically 20 to 30% too narrow, by our tests."], "structure": {"cell": {"a": 5.155, "c": 33.952}, "sites": [["Ba", "6a", 0, 0, 0.25], ["Hf", "6b", 0, 0, 0], ["B", "12c", 0, 0, 0.1312], ["O", "36f", 0.0334, 0.4593, 0.2971]], "relaxed_in": "r²SCAN", "starting_structure": "a measured one from the Crystallography Open Database"}, "values": {"powder_d_pm_per_V": 0.0, "largest_d_with_pump_and_harmonic_polarised_alike_pm_per_V": 0.0}, "ground_state": {"method": "r²SCAN", "program": "dft", "energy_above_hull_meV_per_atom": 0, "magnetic_order": "none"}, "notes_on_the_results": {"notes": ["It is zero, since the crystal has an inversion centre.", "The remaining notes are on the crystal's structure and ground state.", "The crystal's relaxation began in space group R3c with 20 atoms in the primitive cell, and ended within 0.03 Å of the higher symmetry of space group R-3c."]}}